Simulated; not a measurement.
{"formula": "V4SiSe8", "space_group": "F-43m", "property": "a calculation that gave no result", "of": {"calculation": "the phonons' Boltzmann equation", "settings": {"functional": "r2SCAN", "temperature": 300, "grain": 100}}, "method": {"name": "the phonons' Boltzmann equation, for the crystal as relaxed in r²SCAN", "program": "dft"}, "notes": ["The remaining notes are on the crystal's structure and ground state.", "r²SCAN can give a metal moments that are too large, or that the real one lacks, and can choose the wrong order."], "caution": "The crystal's structure or ground state is in some doubt; see the notes after the results.", "structure": {"cell": {"a": 10.255}, "sites": [["V", "16e", 0.3931, 0.3931, 0.3931], ["Si", "4a", 0, 0, 0], ["Se", "16e", 0.1318, 0.1318, 0.1318], ["Se", "16e", 0.6286, 0.6286, 0.6286]], "relaxed_in": "r²SCAN", "starting_structure": "a calculated one, made by putting other elements into a structure from the Materials Project or the Crystallography Open Database and relaxing it with the learned potential PET-OMat"}, "ground_state": {"method": "r²SCAN", "program": "dft", "energy_above_hull_meV_per_atom": 40, "magnetic_order": "antiferromagnetic"}, "notes_on_the_results": {"notes": ["The conductivity isn't settled, since in 1 of the first 2 pairs of displaced supercells the electrons settled with other magnetic moments than the crystal's at rest. The supercells have other k-points and another smearing than the ground state, which can change a metal's moments too.", "The remaining notes are on the crystal's structure and ground state.", "In its magnetic order, a distortion strains the crystal by up to 1.0% and shifts atoms by up to 0.04 Å, which is averaged out in the structure that is given.", "The ground state's bands, in r²SCAN, touch or overlap only slightly, and that functional can close a real gap."]}, "run_times": {"this_calculation": ["Drawing of randomly displaced supercells: 1 s on 4 vCPUs (AMD EPYC).", "r²SCAN single point, 4 runs (spin-polarised): from 3.8 min (78 atoms, 18 k-points) to 9.8 min (130 atoms, 12 k-points) on 16 vCPUs (AMD EPYC), summing to 26 min.", "Together these used 7.0 vCPU-hours."]}}